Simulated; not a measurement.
{"material": "amorphous SiO₂/largely crystalline HfO₂ with an oxide layer of 75% Po and 25% Ga", "family": "dipole layers between amorphous silica and largely crystalline hafnia", "design": {"dopant": "Po", "codopant": "Ga", "share": 25}, "added_cations_1e14_per_cm2": {"Ga": 1.81, "Po": 5.44}, "method": "Learned potentials made this structure. NEP89 quenched the two films, and PET-MAD relaxed them, and then, with every mass set to 25 u, melted the middle of the stack at 5000 K, held it at 3200 K for 4.5 ps, cooled it to 1400 K in 9 ps and then to 100 K, and relaxed it. r²SCAN at 500 eV (PAW, Γ point, dipole correction) then relaxed it for up to 12 steps, towards 0.12 eV/Å. Atoms tagged 0 stayed where the potentials put them, and those tagged 2 moved as one body. The undoped stacks' and crystalline oxides' values were calculated beforehand in the DFT code, with the same PAW files. A threshold shift is the vacuum step of a blank, which is the same stack with a layer of HfO₂, less this stack's.", "check_against_measurements": "This method missed its check: for six elements, differences between mean shifts were 0.32 V off, where 0.25 was allowed and predicting no change gives 0.44. That supports a large change's direction, and not its size. The other quantities are unchecked. No measured shift was compared for Ga. No measured shift was compared for Po.", "limits": "There is no silicon channel, gate metal or fixed charge, and the layer was put at the interface by hand. The potentials have no explicit long-range electrostatics. PET-MAD's energies favour large dipoles more than r²SCAN's do, so it probably exaggerates differences between layers. The slab's free faces can set its gap. The melt's height is fixed by an assumed volume for each oxide, which the added thickness mostly repeats.", "note": "This is one small glass. Its step scatters from glass to glass by 0.6 to 1.2 V, depending on the layer, so only the mean of many is a prediction. A state's shares are as the DFT code divides it among the atoms, and another division would give other shares.", "zero_of_the_shifts": "The blank only adds HfO₂ to HfO₂, which should shift nothing, yet its vacuum step lies 0.26 ± 0.05 V from that of the stack with no layer, for an unknown cause. So the zero of these shifts is unsure by about that much, and those from the blank were mostly more negative than the measured ones.", "threshold_shift_of_all_cells_V": {"mean": -0.705, "standard_error": 0.066, "cells": 123, "mean_from_the_stack_with_no_layer": -0.446}, "r2SCAN": {"vacuum_step_hafnia_less_silica_eV": -0.543, "slab_gap_eV": 2.707, "highest_filled_state_shares": {"O": 0.95, "Si": 0.0, "Hf": 0.04, "Po": 0.0, "Ga": 0.0}, "lowest_empty_state_shares": {"O": 0.45, "Si": 0.03, "Hf": 0.01, "Po": 0.51, "Ga": 0.0}, "threshold_shift_V": -1.234, "largest_force_left_eV_per_angstrom": 0.257, "dopants": {"Ga": {"effective_coordination_number": 4.38, "oxygen_bond_angstrom": 1.885, "share_of_its_oxygens_on_Si": 0.11, "share_of_its_oxygens_on_Hf": 1.0}, "Po": {"effective_coordination_number": 3.56, "oxygen_bond_angstrom": 2.069, "share_of_its_oxygens_on_Si": 0.56, "share_of_its_oxygens_on_Hf": 0.22}}, "Si_O_Si_bridges": 39, "oxygens_on_one_Si": 18, "O_O_bonds": 0}, "structure_from_the_learned_potentials": {"cell_angstrom": [10.5, 10.5, 30.0], "elements": "O O Si O Si Si Si O O O O Si O O O O O O O Si O Si O Si O Si Si O O Si O Si O O O O O Si O O Si O Si Si O O Si O O O O Si Si O O O Si O Si O O O O O O O O Si O Si Si O O O O O Hf O O Hf Hf Hf O O Hf O O O O O Hf O O Hf Hf Hf Hf O O O O O Hf O Hf O O O Hf O O O O O O O Hf Hf Hf Hf Hf O Hf Hf O O O O O O Hf O O Hf O O O Hf O O Hf O O O O Po Po Po O O O O O O O O O Po O O Po Ga O O Ga O Po", "tags": "10101110010010010110101010010010010000111011101000000100111001110110001011212111111121122221121212111121122121122222111111212111111121111221111111111111111111111111111", "positions_angstrom": [[3.387, 1.37, 10.087], [4.858, 1.587, 7.724], [4.183, 7.937, 10.081], [4.294, 5.002, 6.802], [9.158, 0.068, 11.488], [3.056, 3.284, 14.028], [5.471, 10.145, 15.268], [9.667, 4.363, 6.206], [8.791, 8.791, 8.35], [10.238, 4.354, 11.009], [9.619, 6.216, 7.87], [8.195, 3.984, 6.827], [2.828, 7.696, 10.865], [8.882, 0.385, 5.255], [7.023, 5.058, 6.471], [5.524, 5.37, 13.25], [2.601, 3.229, 5.99], [6.573, 5.691, 15.673], [5.404, 4.399, 10.789], [2.325, 1.642, 6.091], [8.872, 9.01, 11.823], [7.65, 1.052, 6.101], [5.922, 0.52, 13.928], [9.894, 7.629, 8.606], [6.466, 2.889, 12.72], [5.708, 5.776, 7.059], [1.197, 8.036, 6.33], [9.352, 6.514, 12.705], [0.794, 8.129, 7.928], [0.125, 5.529, 6.776], [5.594, 0.877, 11.314], [8.999, 10.402, 8.356], [2.305, 1.253, 7.694], [3.005, 7.453, 13.531], [0.942, 1.291, 5.349], [7.701, 0.554, 7.653], [5.988, 5.991, 8.647], [3.509, 1.893, 8.601], [7.993, 0.854, 12.323], [8.006, 8.066, 15.299], [2.113, 7.298, 12.223], [0.524, 9.231, 5.478], [6.423, 1.259, 12.605], [4.128, 0.279, 10.994], [0.796, 8.294, 12.37], [8.339, 3.732, 8.424], [9.876, 7.728, 11.756], [3.242, 3.494, 8.611], [4.696, 9.592, 7.167], [5.389, 7.23, 6.397], [7.774, 2.646, 6.048], [4.857, 0.524, 6.466], [4.173, 8.086, 7.075], [5.403, 7.115, 10.799], [3.883, 7.493, 8.569], [3.593, 0.827, 5.482], [6.093, 5.766, 10.217], [9.171, 3.136, 13.042], [8.73, 8.147, 16.721], [1.544, 5.079, 7.436], [6.196, 0.616, 5.568], [3.931, 3.285, 12.658], [1.538, 5.814, 11.974], [10.071, 7.389, 10.19], [0.556, 6.672, 5.71], [9.044, 0.428, 9.902], [4.511, 9.498, 10.106], [10.387, 0.167, 5.835], [2.803, 8.039, 6.214], [2.924, 4.26, 7.206], [5.317, 4.053, 12.4], [10.269, 0.291, 7.446], [4.988, 2.784, 21.493], [8.486, 1.02, 21.86], [6.061, 4.542, 22.921], [0.575, 1.046, 20.767], [1.786, 6.289, 23.898], [4.98, 6.301, 21.463], [10.448, 4.525, 18.076], [3.252, 8.007, 17.997], [1.093, 10.077, 16.686], [0.312, 2.602, 17.449], [7.748, 1.234, 18.485], [1.756, 1.434, 16.252], [9.471, 1.04, 23.676], [10.193, 9.329, 19.885], [10.344, 0.666, 17.893], [6.059, 1.042, 22.928], [8.257, 2.79, 24.022], [3.116, 8.04, 23.859], [6.949, 6.295, 22.303], [3.944, 2.868, 15.292], [6.661, 10.337, 16.325], [1.786, 9.786, 23.901], [4.038, 8.027, 22.016], [6.95, 2.791, 22.303], [1.619, 2.771, 20.28], [8.255, 6.284, 24.018], [8.446, 8.048, 21.913], [2.999, 4.555, 20.2], [2.253, 9.822, 18.294], [0.508, 4.388, 20.772], [9.473, 4.54, 23.663], [2.166, 2.74, 18.3], [3.696, 1.96, 17.022], [3.112, 1.038, 23.849], [0.034, 2.782, 22.96], [0.704, 6.211, 15.465], [6.949, 9.792, 22.306], [8.519, 4.589, 21.917], [2.502, 6.345, 22.047], [8.255, 9.786, 24.029], [0.034, 6.288, 22.962], [0.033, 9.786, 22.971], [6.059, 8.042, 22.93], [0.746, 4.535, 24.736], [4.053, 4.535, 22.001], [4.069, 1.047, 22.021], [6.365, 10.141, 18.316], [9.033, 4.553, 19.843], [2.639, 6.591, 15.266], [10.152, 8.794, 16.458], [9.471, 8.04, 23.672], [1.578, 6.033, 20.2], [3.114, 4.542, 23.848], [7.336, 3.111, 20.344], [10.068, 6.496, 19.989], [4.987, 9.774, 21.465], [7.436, 9.75, 20.238], [3.974, 6.399, 16.782], [1.692, 9.957, 20.238], [3.024, 1.031, 20.275], [0.746, 1.04, 24.745], [9.205, 0.707, 19.838], [7.465, 6.27, 20.221], [4.128, 0.229, 15.946], [2.537, 9.695, 22.068], [1.785, 2.787, 23.896], [0.745, 8.035, 24.743], [2.79, 7.984, 20.127], [8.657, 7.898, 19.819], [5.152, 3.713, 17.716], [2.353, 8.445, 16.172], [2.575, 2.803, 22.09], [0.155, 0.592, 11.855], [1.466, 0.346, 13.405], [0.141, 4.848, 13.145], [6.592, 7.083, 14.181], [9.896, 2.642, 19.378], [5.08, 8.612, 18.38], [5.166, 1.32, 18.354], [2.432, 4.724, 14.341], [10.149, 0.528, 14.646], [8.987, 6.736, 17.501], [7.627, 4.265, 18.117], [7.665, 5.583, 10.643], [5.268, 8.553, 14.832], [6.012, 5.565, 17.649], [7.974, 8.826, 18.002], [3.227, 10.471, 12.278], [8.443, 3.672, 10.529], [6.574, 2.694, 18.676], [1.752, 2.359, 13.555], [1.663, 6.639, 18.232], [0.182, 6.074, 17.197], [9.914, 3.228, 15.739], [8.758, 2.005, 14.683]]}, "structure_after_r2SCAN": {"cell_angstrom": [10.5, 10.5, 30.0], "elements": "O O Si O Si Si Si O O O O Si O O O O O O O Si O Si O Si O Si Si O O Si O Si O O O O O Si O O Si O Si Si O O Si O O O O Si Si O O O Si O Si O O O O O O O O Si O Si Si O O O O O Hf O O Hf Hf Hf O O Hf O O O O O Hf O O Hf Hf Hf Hf O O O O O Hf O Hf O O O Hf O O O O O O O Hf Hf Hf Hf Hf O Hf Hf O O O O O O Hf O O Hf O O O Hf O O Hf O O O O Po Po Po O O O O O O O O O Po O O Po Ga O O Ga O Po", "tags": "10101110010010010110101010010010010000111011101000000100111001110110001011212111111121122221121212111121122121122222111111212111111121111221111111111111111111111111111", "positions_angstrom": [[3.335, 1.373, 10.081], [4.858, 1.587, 7.724], [4.162, 7.964, 10.083], [4.294, 5.002, 6.802], [9.171, 0.144, 11.468], [3.073, 3.276, 13.981], [5.617, 10.016, 15.218], [9.667, 4.363, 6.206], [8.791, 8.791, 8.35], [10.268, 4.374, 10.999], [9.619, 6.216, 7.87], [8.195, 3.984, 6.827], [2.79, 7.724, 10.834], [8.882, 0.385, 5.255], [7.023, 5.058, 6.471], [5.476, 5.385, 13.274], [2.601, 3.229, 5.99], [6.801, 5.517, 15.624], [5.473, 4.409, 10.808], [2.325, 1.642, 6.091], [8.892, 9.088, 11.857], [7.65, 1.052, 6.101], [6.068, 0.418, 13.895], [9.894, 7.629, 8.606], [6.395, 2.88, 12.805], [5.708, 5.776, 7.059], [1.197, 8.036, 6.33], [9.391, 6.56, 12.712], [0.794, 8.129, 7.928], [0.125, 5.529, 6.776], [5.494, 0.92, 11.355], [8.999, 10.402, 8.356], [2.305, 1.253, 7.694], [3.061, 7.507, 13.508], [0.942, 1.291, 5.349], [7.701, 0.554, 7.653], [5.988, 5.991, 8.647], [3.509, 1.893, 8.601], [7.986, 1.014, 12.173], [8.172, 7.895, 15.312], [2.136, 7.354, 12.228], [0.524, 9.231, 5.478], [6.418, 1.261, 12.583], [4.026, 0.31, 11.058], [0.81, 8.331, 12.384], [8.339, 3.732, 8.424], [9.89, 7.8, 11.765], [3.242, 3.494, 8.611], [4.696, 9.592, 7.167], [5.389, 7.23, 6.397], [7.774, 2.646, 6.048], [4.857, 0.524, 6.466], [4.173, 8.086, 7.075], [5.382, 7.131, 10.796], [3.883, 7.493, 8.569], [3.593, 0.827, 5.482], [6.101, 5.797, 10.219], [8.935, 3.534, 13.122], [9.016, 8.173, 16.644], [1.544, 5.079, 7.436], [6.196, 0.616, 5.568], [3.89, 3.309, 12.58], [1.58, 5.859, 11.988], [10.062, 7.43, 10.201], [0.556, 6.672, 5.71], [9.06, 0.441, 9.874], [4.461, 9.525, 10.178], [10.387, 0.167, 5.835], [2.803, 8.039, 6.214], [2.924, 4.26, 7.206], [5.299, 4.063, 12.413], [10.269, 0.291, 7.446], [5.222, 2.674, 21.457], [8.706, 0.924, 21.818], [6.292, 4.433, 22.882], [0.788, 0.965, 20.723], [2.017, 6.179, 23.859], [5.222, 6.188, 21.414], [10.677, 4.419, 18.033], [3.519, 7.883, 18.03], [1.362, 9.954, 16.772], [0.425, 2.493, 17.416], [7.974, 1.14, 18.406], [1.824, 1.234, 16.052], [9.702, 0.93, 23.637], [10.45, 9.199, 19.868], [10.621, 0.539, 17.962], [6.29, 0.932, 22.889], [8.488, 2.68, 23.983], [3.346, 7.931, 23.82], [7.18, 6.185, 22.264], [3.979, 2.744, 15.191], [6.813, 10.202, 16.261], [2.017, 9.676, 23.862], [4.284, 7.915, 21.991], [7.18, 2.682, 22.264], [1.894, 2.659, 20.222], [8.486, 6.175, 23.979], [8.679, 7.937, 21.861], [3.226, 4.422, 20.133], [2.582, 9.731, 18.332], [0.73, 4.243, 20.721], [9.704, 4.431, 23.624], [2.339, 2.561, 18.159], [3.888, 1.838, 16.955], [3.342, 0.928, 23.81], [0.265, 2.673, 22.92], [0.857, 6.226, 15.424], [7.18, 9.682, 22.267], [8.738, 4.475, 21.875], [2.755, 6.212, 22.012], [8.485, 9.676, 23.99], [0.264, 6.178, 22.923], [0.264, 9.676, 22.932], [6.289, 7.932, 22.891], [0.977, 4.426, 24.697], [4.29, 4.423, 21.979], [4.308, 0.94, 22.0], [6.598, 10.036, 18.27], [9.247, 4.451, 19.83], [2.829, 6.568, 15.235], [10.315, 8.951, 16.153], [9.702, 7.931, 23.632], [1.802, 5.905, 20.198], [3.344, 4.432, 23.809], [7.529, 3.022, 20.287], [10.303, 6.37, 19.979], [5.23, 9.665, 21.413], [7.681, 9.654, 20.184], [4.208, 6.309, 16.719], [1.919, 9.869, 20.245], [3.251, 0.949, 20.243], [0.976, 0.931, 24.706], [9.426, 0.591, 19.809], [7.702, 6.172, 20.145], [4.276, 0.108, 15.897], [2.793, 9.596, 22.038], [2.016, 2.678, 23.857], [0.976, 7.925, 24.704], [3.041, 7.86, 20.108], [8.913, 7.791, 19.745], [5.376, 3.561, 17.581], [2.56, 8.333, 16.238], [2.813, 2.704, 22.048], [0.17, 0.673, 11.786], [1.315, 0.48, 13.464], [0.192, 4.932, 13.121], [6.772, 6.953, 14.178], [10.054, 2.539, 19.304], [5.383, 8.44, 18.313], [5.364, 1.2, 18.261], [2.546, 4.732, 14.344], [9.834, 0.794, 14.324], [9.376, 6.834, 17.528], [7.832, 4.188, 18.047], [7.684, 5.654, 10.639], [5.429, 8.43, 14.738], [6.198, 5.419, 17.583], [8.277, 8.85, 17.935], [3.101, 10.563, 12.338], [8.464, 3.761, 10.517], [6.797, 2.583, 18.62], [1.689, 2.463, 13.513], [1.932, 6.501, 18.222], [0.456, 5.969, 17.187], [9.973, 3.203, 15.748], [8.606, 2.289, 14.68]]}, "run_times": ["melt and quench of 2 cells with the learned potential PET-MAD, 64 runs (167 atoms): 2,151 to 11,276 s each on 4 vCPUs (AMD EPYC, Intel Xeon).", "r²SCAN relaxation, 127 runs (167 atoms): 520 to 3,984 s each on 16 vCPUs (AMD EPYC, Intel Xeon).", "HSE06 single point, 4 runs (167 atoms): 663 to 1,108 s each on 16 vCPUs (AMD EPYC, Intel Xeon)."]}